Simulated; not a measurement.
{"series": "Br on O in β-Ga₂O₃", "what_changes": "the dopant's concentration, and with it the shape of its ordered array", "about": "These values are gathered from the members' own records, and the series may have further members that aren't given here. A pair of members is compared in the methods that have both. The methods disagree on it if two put it in opposite orders, each by more than any stated margin, and it's otherwise too close to tell if one is within that margin. Signs are counted likewise. A percentage is null where the mean size is within the margin. Agreement between methods doesn't show that they're right.", "quantities": [{"quantity": "free electrons for each dopant, with holes negative", "methods_and_checks": ["Plane-wave PAW calculations in VASP 6.6.1 (our patched build) of ordered supercells with the undoped lattice, on r²SCAN's structures (with rVV10 in a layered host), with no spin–orbit coupling. Our own script unfolds their bands onto the host's."], "members": [{"member": "1.11% of the O sites (6.3×10²⁰ cm⁻³)", "note": "It takes the site O 4i, beside 3 Ga (1 of them tetrahedral).", "r²SCAN": 1.0, "TASK": 1.0, "LAK": 1.0}, {"member": "2.78% of the O sites (1.6×10²¹ cm⁻³)", "note": "It takes the site O 4i, beside 3 Ga (1 of them tetrahedral).", "HSE06": 1.0, "r²SCAN": 1.0, "TASK": 1.0, "LAK": 1.0}, {"member": "5.56% of the O sites (3.2×10²¹ cm⁻³)", "note": "It takes the site O 4i, beside 3 Ga (1 of them tetrahedral). In TASK it mixes so much with the band that its mass is rough.", "HSE06": 1.0, "r²SCAN": 1.0, "TASK": 1.0, "LAK": 1.0}], "agreement": {"margin": 0.15, "all methods": {"on_each_member's_sign": {"agree": 3, "disagree": 0}, "on_each_pair's_order": {"agree": 0, "disagree": 0, "too_close_to_tell": 3}}, "TASK against r²SCAN": {"on_each_member's_sign": {"agree": 3, "disagree": 0}, "on_each_pair's_order": {"agree": 0, "disagree": 0, "too_close_to_tell": 3}, "mean_difference": 0.0, "mean_absolute_difference_as_percent_of_the_mean_size": 0.0, "mean_absolute_difference_in_changes_between_members_as_percent_of_their_mean_size": null}, "LAK against r²SCAN": {"on_each_member's_sign": {"agree": 3, "disagree": 0}, "on_each_pair's_order": {"agree": 0, "disagree": 0, "too_close_to_tell": 3}, "mean_difference": 0.0, "mean_absolute_difference_as_percent_of_the_mean_size": 0.0, "mean_absolute_difference_in_changes_between_members_as_percent_of_their_mean_size": null}, "HSE06 against r²SCAN": {"on_each_member's_sign": {"agree": 2, "disagree": 0}, "on_each_pair's_order": {"agree": 0, "disagree": 0, "too_close_to_tell": 1}, "mean_difference": 0.0, "mean_absolute_difference_as_percent_of_the_mean_size": 0.0, "mean_absolute_difference_in_changes_between_members_as_percent_of_their_mean_size": null}}}, {"quantity": "the change in the gap between the host's band edges, at the undoped lattice, in eV", "methods_and_checks": ["Plane-wave PAW calculations in VASP 6.6.1 (our patched build) of ordered supercells with the undoped lattice, on r²SCAN's structures (with rVV10 in a layered host), with no spin–orbit coupling. Our own script unfolds their bands onto the host's. None of these functionals has the carriers' dynamical screening, which narrows a real doped crystal's gap, and only the hybrid has part of their exchange. The gap's narrowing by carriers missed our check: for Si in β-Ga₂O₃ and Zn in GaAs, HSE06 gave only about 12% of that inferred from measurements, and the meta-GGAs about 5%. For 11 isovalent dopants in tetrahedral hosts and In₂O₃, HSE06's change of gap, with the lattice free, always had the measured sign, and a median error of 0.02 eV, or 18% (15 to 34% in the meta-GGAs). It missed our check on the differences between one host's dopants. The array's shape matters. For 147 dopants in two shapes of cell, scaled to one concentration, r²SCAN's change of gap differed by a median of 0.012 eV (28% of it), and for one in ten by over 0.04 eV, or more than its own size. The edges are the host's own, at a point 0.70 Å⁻¹ from Γ and at Γ, and each is the mean of any states that the dopant splits, at one k-point of the cell. Its own states, a split-off one or another valley may lie further into the gap."], "members": [{"member": "1.11% of the O sites (6.3×10²⁰ cm⁻³)", "note": "It takes the site O 4i, beside 3 Ga (1 of them tetrahedral).", "r²SCAN": -0.016, "TASK": -0.044, "LAK": -0.006}, {"member": "2.78% of the O sites (1.6×10²¹ cm⁻³)", "note": "It takes the site O 4i, beside 3 Ga (1 of them tetrahedral).", "HSE06": -0.324, "r²SCAN": -0.096, "TASK": -0.143, "LAK": -0.066}, {"member": "5.56% of the O sites (3.2×10²¹ cm⁻³)", "note": "It takes the site O 4i, beside 3 Ga (1 of them tetrahedral). In TASK it mixes so much with the band that its mass is rough.", "HSE06": -0.669, "r²SCAN": -0.287, "TASK": -0.422, "LAK": -0.233}], "agreement": {"margin": 0.01, "all methods": {"on_each_member's_sign": {"agree": 2, "disagree": 0, "too_close_to_tell": 1}, "on_each_pair's_order": {"agree": 3, "disagree": 0}}, "TASK against r²SCAN": {"on_each_member's_sign": {"agree": 3, "disagree": 0}, "on_each_pair's_order": {"agree": 3, "disagree": 0}, "mean_difference": -0.07, "mean_absolute_difference_as_percent_of_the_mean_size": 52.6, "mean_absolute_difference_in_changes_between_members_as_percent_of_their_mean_size": 39.5}, "LAK against r²SCAN": {"on_each_member's_sign": {"agree": 2, "disagree": 0, "too_close_to_tell": 1}, "on_each_pair's_order": {"agree": 3, "disagree": 0}, "mean_difference": 0.0313, "mean_absolute_difference_as_percent_of_the_mean_size": 23.6, "mean_absolute_difference_in_changes_between_members_as_percent_of_their_mean_size": 16.2}, "HSE06 against r²SCAN": {"on_each_member's_sign": {"agree": 2, "disagree": 0}, "on_each_pair's_order": {"agree": 1, "disagree": 0}, "mean_difference": -0.305, "mean_absolute_difference_as_percent_of_the_mean_size": 159.3, "mean_absolute_difference_in_changes_between_members_as_percent_of_their_mean_size": 80.6}}}, {"quantity": "the change in the gap once the lattice is free, in eV", "methods_and_checks": ["Plane-wave PAW calculations in VASP 6.6.1 (our patched build) of ordered supercells with the undoped lattice, on r²SCAN's structures (with rVV10 in a layered host), with no spin–orbit coupling. Our own script unfolds their bands onto the host's. None of these functionals has the carriers' dynamical screening, which narrows a real doped crystal's gap, and only the hybrid has part of their exchange. The gap's narrowing by carriers missed our check: for Si in β-Ga₂O₃ and Zn in GaAs, HSE06 gave only about 12% of that inferred from measurements, and the meta-GGAs about 5%. For 11 isovalent dopants in tetrahedral hosts and In₂O₃, HSE06's change of gap, with the lattice free, always had the measured sign, and a median error of 0.02 eV, or 18% (15 to 34% in the meta-GGAs). It missed our check on the differences between one host's dopants. The array's shape matters. For 147 dopants in two shapes of cell, scaled to one concentration, r²SCAN's change of gap differed by a median of 0.012 eV (28% of it), and for one in ten by over 0.04 eV, or more than its own size. The edges are the host's own, at a point 0.70 Å⁻¹ from Γ and at Γ, and each is the mean of any states that the dopant splits, at one k-point of the cell. Its own states, a split-off one or another valley may lie further into the gap. To that is added the undoped host's change of gap, in r²SCAN, under the strain that would free the doped cell."], "members": [{"member": "1.11% of the O sites (6.3×10²⁰ cm⁻³)", "note": "It takes the site O 4i, beside 3 Ga (1 of them tetrahedral).", "r²SCAN": -0.118, "TASK": -0.146, "LAK": -0.108}, {"member": "2.78% of the O sites (1.6×10²¹ cm⁻³)", "note": "It takes the site O 4i, beside 3 Ga (1 of them tetrahedral).", "HSE06": -0.569, "r²SCAN": -0.341, "TASK": -0.388, "LAK": -0.311}, {"member": "5.56% of the O sites (3.2×10²¹ cm⁻³)", "note": "It takes the site O 4i, beside 3 Ga (1 of them tetrahedral). In TASK it mixes so much with the band that its mass is rough.", "HSE06": -1.171, "r²SCAN": -0.789, "TASK": -0.924, "LAK": -0.735}], "agreement": {"margin": 0.01, "all methods": {"on_each_member's_sign": {"agree": 3, "disagree": 0}, "on_each_pair's_order": {"agree": 3, "disagree": 0}}, "TASK against r²SCAN": {"on_each_member's_sign": {"agree": 3, "disagree": 0}, "on_each_pair's_order": {"agree": 3, "disagree": 0}, "mean_difference": -0.07, "mean_absolute_difference_as_percent_of_the_mean_size": 16.8, "mean_absolute_difference_in_changes_between_members_as_percent_of_their_mean_size": 15.9}, "LAK against r²SCAN": {"on_each_member's_sign": {"agree": 3, "disagree": 0}, "on_each_pair's_order": {"agree": 3, "disagree": 0}, "mean_difference": 0.0313, "mean_absolute_difference_as_percent_of_the_mean_size": 7.5, "mean_absolute_difference_in_changes_between_members_as_percent_of_their_mean_size": 6.6}, "HSE06 against r²SCAN": {"on_each_member's_sign": {"agree": 2, "disagree": 0}, "on_each_pair's_order": {"agree": 1, "disagree": 0}, "mean_difference": -0.305, "mean_absolute_difference_as_percent_of_the_mean_size": 54.0, "mean_absolute_difference_in_changes_between_members_as_percent_of_their_mean_size": 34.4}}}, {"quantity": "the Fermi level's depth into the conduction band, in eV", "methods_and_checks": ["Plane-wave PAW calculations in VASP 6.6.1 (our patched build) of ordered supercells with the undoped lattice, on r²SCAN's structures (with rVV10 in a layered host), with no spin–orbit coupling. Our own script unfolds their bands onto the host's. The rise of the absorption edge, or of the Fermi level over the valence edge, missed our check: for 10 donors in oxides and GaN, HSE06's was always above the measured one, by a median of 0.24 eV, or 82%, and the meta-GGAs' by 0.23 to 0.29 eV. It had the right order in 39 of the 41 pairs of one lab's samples that differ by over 0.05 eV. Between two shapes of cell, for 120 donors and acceptors in r²SCAN, the dopant's effect on the Fermi level differed by a median of 0.006 eV (2% of its depth), and for one in ten by over 0.04 eV (9%). Its effect on the mass differed by under 4% of the mass for nine in ten."], "members": [{"member": "1.11% of the O sites (6.3×10²⁰ cm⁻³)", "note": "It takes the site O 4i, beside 3 Ga (1 of them tetrahedral).", "r²SCAN": 0.838, "TASK": 0.774, "LAK": 0.817}, {"member": "2.78% of the O sites (1.6×10²¹ cm⁻³)", "note": "It takes the site O 4i, beside 3 Ga (1 of them tetrahedral).", "HSE06": 1.433, "r²SCAN": 1.36, "TASK": 1.278, "LAK": 1.335}, {"member": "5.56% of the O sites (3.2×10²¹ cm⁻³)", "note": "It takes the site O 4i, beside 3 Ga (1 of them tetrahedral). In TASK it mixes so much with the band that its mass is rough.", "HSE06": 1.877, "r²SCAN": 1.757, "TASK": 1.637, "LAK": 1.729}], "agreement": {"margin": 0.03, "all methods": {"on_each_member's_sign": {"agree": 3, "disagree": 0}, "on_each_pair's_order": {"agree": 3, "disagree": 0}}, "TASK against r²SCAN": {"on_each_member's_sign": {"agree": 3, "disagree": 0}, "on_each_pair's_order": {"agree": 3, "disagree": 0}, "mean_difference": -0.0887, "mean_absolute_difference_as_percent_of_the_mean_size": 6.7, "mean_absolute_difference_in_changes_between_members_as_percent_of_their_mean_size": 6.1}, "LAK against r²SCAN": {"on_each_member's_sign": {"agree": 3, "disagree": 0}, "on_each_pair's_order": {"agree": 3, "disagree": 0}, "mean_difference": -0.0247, "mean_absolute_difference_as_percent_of_the_mean_size": 1.9, "mean_absolute_difference_in_changes_between_members_as_percent_of_their_mean_size": 0.8}, "HSE06 against r²SCAN": {"on_each_member's_sign": {"agree": 2, "disagree": 0}, "on_each_pair's_order": {"agree": 1, "disagree": 0}, "mean_difference": 0.0965, "mean_absolute_difference_as_percent_of_the_mean_size": 6.2, "mean_absolute_difference_in_changes_between_members_as_percent_of_their_mean_size": 11.8}}}, {"quantity": "the electrons' optical mass, in free electron masses", "methods_and_checks": ["Plane-wave PAW calculations in VASP 6.6.1 (our patched build) of ordered supercells with the undoped lattice, on r²SCAN's structures (with rVV10 in a layered host), with no spin–orbit coupling. Our own script unfolds their bands onto the host's. The masses missed our check against measured plasma energies: for 10 pairs of host and dopant, HSE06's median error was 32%, and the meta-GGAs' 19 to 34%. In HSE06, Mo in In₂O₃ got no mass, and counts as a miss. P in Ge was within 1%, Sn in In₂O₃ about 10% too light, C in GaAs 45% too heavy, and Nb in SrTiO₃ 65% too light. Two labs' masses for Al in ZnO themselves differ by a factor of 1.8. Between two shapes of cell, for 120 donors and acceptors in r²SCAN, the dopant's effect on the Fermi level differed by a median of 0.006 eV (2% of its depth), and for one in ten by over 0.04 eV (9%). Its effect on the mass differed by under 4% of the mass for nine in ten."], "members": [{"member": "1.11% of the O sites (6.3×10²⁰ cm⁻³)", "note": "It takes the site O 4i, beside 3 Ga (1 of them tetrahedral).", "r²SCAN": 0.389, "TASK": 0.405, "LAK": 0.393}, {"member": "2.78% of the O sites (1.6×10²¹ cm⁻³)", "note": "It takes the site O 4i, beside 3 Ga (1 of them tetrahedral).", "HSE06": 0.452, "r²SCAN": 0.487, "TASK": 0.497, "LAK": 0.487}, {"member": "5.56% of the O sites (3.2×10²¹ cm⁻³)", "note": "It takes the site O 4i, beside 3 Ga (1 of them tetrahedral). In TASK it mixes so much with the band that its mass is rough.", "HSE06": 0.591, "r²SCAN": 0.655, "TASK": 0.68, "LAK": 0.649}], "agreement": {"margin": 0.05, "all methods": {"on_each_member's_sign": {"agree": 3, "disagree": 0}, "on_each_pair's_order": {"agree": 3, "disagree": 0}}, "TASK against r²SCAN": {"on_each_member's_sign": {"agree": 3, "disagree": 0}, "on_each_pair's_order": {"agree": 3, "disagree": 0}, "mean_difference": 0.017, "mean_absolute_difference_as_percent_of_the_mean_size": 3.3, "mean_absolute_difference_in_changes_between_members_as_percent_of_their_mean_size": 5.6}, "LAK against r²SCAN": {"on_each_member's_sign": {"agree": 3, "disagree": 0}, "on_each_pair's_order": {"agree": 3, "disagree": 0}, "mean_difference": -0.000667, "mean_absolute_difference_as_percent_of_the_mean_size": 0.7, "mean_absolute_difference_in_changes_between_members_as_percent_of_their_mean_size": 3.8}, "HSE06 against r²SCAN": {"on_each_member's_sign": {"agree": 2, "disagree": 0}, "on_each_pair's_order": {"agree": 1, "disagree": 0}, "mean_difference": -0.0495, "mean_absolute_difference_as_percent_of_the_mean_size": 8.7, "mean_absolute_difference_in_changes_between_members_as_percent_of_their_mean_size": 17.3}}}, {"quantity": "the electrons' optical mass over that of the undoped host's rigid bands with as many, less one, in %", "methods_and_checks": ["Plane-wave PAW calculations in VASP 6.6.1 (our patched build) of ordered supercells with the undoped lattice, on r²SCAN's structures (with rVV10 in a layered host), with no spin–orbit coupling. Our own script unfolds their bands onto the host's. Between two shapes of cell, for 120 donors and acceptors in r²SCAN, the dopant's effect on the Fermi level differed by a median of 0.006 eV (2% of its depth), and for one in ten by over 0.04 eV (9%). Its effect on the mass differed by under 4% of the mass for nine in ten."], "members": [{"member": "1.11% of the O sites (6.3×10²⁰ cm⁻³)", "note": "It takes the site O 4i, beside 3 Ga (1 of them tetrahedral).", "r²SCAN": 0.0, "TASK": 0.0, "LAK": 0.0}, {"member": "2.78% of the O sites (1.6×10²¹ cm⁻³)", "note": "It takes the site O 4i, beside 3 Ga (1 of them tetrahedral).", "HSE06": -3.0, "r²SCAN": 1.0, "TASK": 1.0, "LAK": 1.0}, {"member": "5.56% of the O sites (3.2×10²¹ cm⁻³)", "note": "It takes the site O 4i, beside 3 Ga (1 of them tetrahedral). In TASK it mixes so much with the band that its mass is rough.", "HSE06": 5.0, "r²SCAN": 11.0, "TASK": 14.0, "LAK": 11.0}], "agreement": {"margin": 8.0, "all methods": {"on_each_member's_sign": {"agree": 0, "disagree": 0, "too_close_to_tell": 3}, "on_each_pair's_order": {"agree": 1, "disagree": 0, "too_close_to_tell": 2}}, "TASK against r²SCAN": {"on_each_member's_sign": {"agree": 1, "disagree": 0, "too_close_to_tell": 2}, "on_each_pair's_order": {"agree": 2, "disagree": 0, "too_close_to_tell": 1}, "mean_difference": 1.0, "mean_absolute_difference_as_percent_of_the_mean_size": null, "mean_absolute_difference_in_changes_between_members_as_percent_of_their_mean_size": null}, "LAK against r²SCAN": {"on_each_member's_sign": {"agree": 1, "disagree": 0, "too_close_to_tell": 2}, "on_each_pair's_order": {"agree": 2, "disagree": 0, "too_close_to_tell": 1}, "mean_difference": 0.0, "mean_absolute_difference_as_percent_of_the_mean_size": null, "mean_absolute_difference_in_changes_between_members_as_percent_of_their_mean_size": null}, "HSE06 against r²SCAN": {"on_each_member's_sign": {"agree": 0, "disagree": 0, "too_close_to_tell": 2}, "on_each_pair's_order": {"agree": 0, "disagree": 0, "too_close_to_tell": 1}, "mean_difference": -5.0, "mean_absolute_difference_as_percent_of_the_mean_size": null, "mean_absolute_difference_in_changes_between_members_as_percent_of_their_mean_size": 20.0}}}, {"quantity": "the rise of the vertical absorption edge with electrons, at the undoped lattice, in eV", "methods_and_checks": ["Plane-wave PAW calculations in VASP 6.6.1 (our patched build) of ordered supercells with the undoped lattice, on r²SCAN's structures (with rVV10 in a layered host), with no spin–orbit coupling. Our own script unfolds their bands onto the host's. None of these functionals has the carriers' dynamical screening, which narrows a real doped crystal's gap, and only the hybrid has part of their exchange. The rise of the absorption edge, or of the Fermi level over the valence edge, missed our check: for 10 donors in oxides and GaN, HSE06's was always above the measured one, by a median of 0.24 eV, or 82%, and the meta-GGAs' by 0.23 to 0.29 eV. It had the right order in 39 of the 41 pairs of one lab's samples that differ by over 0.05 eV."], "members": [{"member": "1.11% of the O sites (6.3×10²⁰ cm⁻³)", "note": "It takes the site O 4i, beside 3 Ga (1 of them tetrahedral).", "r²SCAN": 0.823, "TASK": 0.733, "LAK": 0.812}, {"member": "2.78% of the O sites (1.6×10²¹ cm⁻³)", "note": "It takes the site O 4i, beside 3 Ga (1 of them tetrahedral).", "HSE06": 1.123, "r²SCAN": 1.269, "TASK": 1.142, "LAK": 1.273}, {"member": "5.56% of the O sites (3.2×10²¹ cm⁻³)", "note": "It takes the site O 4i, beside 3 Ga (1 of them tetrahedral). In TASK it mixes so much with the band that its mass is rough.", "HSE06": 1.23, "r²SCAN": 1.481, "TASK": 1.219, "LAK": 1.505}], "agreement": {"margin": 0.03, "all methods": {"on_each_member's_sign": {"agree": 3, "disagree": 0}, "on_each_pair's_order": {"agree": 3, "disagree": 0}}, "TASK against r²SCAN": {"on_each_member's_sign": {"agree": 3, "disagree": 0}, "on_each_pair's_order": {"agree": 3, "disagree": 0}, "mean_difference": -0.16, "mean_absolute_difference_as_percent_of_the_mean_size": 13.4, "mean_absolute_difference_in_changes_between_members_as_percent_of_their_mean_size": 26.1}, "LAK against r²SCAN": {"on_each_member's_sign": {"agree": 3, "disagree": 0}, "on_each_pair's_order": {"agree": 3, "disagree": 0}, "mean_difference": 0.00567, "mean_absolute_difference_as_percent_of_the_mean_size": 1.1, "mean_absolute_difference_in_changes_between_members_as_percent_of_their_mean_size": 5.3}, "HSE06 against r²SCAN": {"on_each_member's_sign": {"agree": 2, "disagree": 0}, "on_each_pair's_order": {"agree": 1, "disagree": 0}, "mean_difference": -0.199, "mean_absolute_difference_as_percent_of_the_mean_size": 14.4, "mean_absolute_difference_in_changes_between_members_as_percent_of_their_mean_size": 49.5}}}, {"quantity": "the lattice's mean linear strain over the dopants' density, in Å³", "methods_and_checks": ["r²SCAN in VASP 6.6.1 (our patched build): the stress of an ordered supercell, relaxed at the undoped lattice, over the host's stiffness. Against measured lattices, for 17 dopants in Si, Ge, diamond, GaAs, GaSb and two oxides, the median error in the strain over the dopants' density was 0.25 Å³, or 9%, with every sign right, which passed our check. In those oxides, Nb's in SrTiO₃ was 1% too large, and Sn's in In₂O₃ 37% too small. It has no layered host."], "members": [{"member": "1.11% of the O sites (6.3×10²⁰ cm⁻³)", "note": "It takes the site O 4i, beside 3 Ga (1 of them tetrahedral).", "r²SCAN": 6.66}, {"member": "2.78% of the O sites (1.6×10²¹ cm⁻³)", "note": "It takes the site O 4i, beside 3 Ga (1 of them tetrahedral).", "r²SCAN": 6.38}, {"member": "5.56% of the O sites (3.2×10²¹ cm⁻³)", "note": "It takes the site O 4i, beside 3 Ga (1 of them tetrahedral). In TASK it mixes so much with the band that its mass is rough.", "r²SCAN": 6.56}]}]}